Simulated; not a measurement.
{"formula": "NaSnSbTe3", "space_group": "P3m1", "property": "Bader charges", "method": {"name": "r²SCAN+rVV10, with Bader's analysis of the density", "program": "our DFT code", "known_error": "In our tests on over 100 crystals, our DFT code's and VASP's mean charges of an element differed by 0.01 e in the median, and by about 0.3 e at most, in perchlorates, where our DFT code's match a calculation with all the electrons."}, "notes": ["Sites are numbered by element in the order of the structure's list, and are given only where an element's atoms differ by 0.05 e or more.", "A Bader charge is not an oxidation state: in a salt it's usually smaller, and in an alloy it also counts how the atoms share the space.", "Our own script averages the atoms' charges, and gives any maximum of the density on a bond between two like atoms of a non-metal or metalloid to those atoms.", "The values leave out spin–orbit coupling.", "The remaining notes are on the crystal's structure and ground state.", "The ground state's two gaps alone don't show whether spin–orbit coupling has inverted the bands.", "Without spin–orbit coupling, a narrow gap in r²SCAN+rVV10 of a compound of Sb, Te, Hg or Tl can be too wide as well as too narrow.", "With spin–orbit coupling a gap in r²SCAN+rVV10 is usually too narrow, unless the bands are inverted, so it needn't be nearer the real one than the gap without."], "values": {"mean_charges_e": {"Na": 0.84, "Sn": 0.71, "Sb": 0.67, "Te": -0.74}, "charges_of_unlike_sites_e": {"Te1": -0.55, "Te2": -0.77, "Te3": -0.91}, "mean_basin_volumes_Å3": {"Na": 10.3, "Sn": 25.7, "Sb": 25.6, "Te": 42.4}}, "structure": {"cell": {"a": 4.401, "c": 11.261}, "sites": [["Na", "1a", 0, 0, 0], ["Sn", "1b", "1/3", "2/3", 0.3245], ["Sb", "1c", "2/3", "1/3", 0.6669], ["Te", "1a", 0, 0, 0.5115], ["Te", "1b", "1/3", "2/3", 0.8232], ["Te", "1c", "2/3", "1/3", 0.1755]], "relaxed_in": "r²SCAN+rVV10", "starting_structure": "a calculated one, made by putting other elements into a structure from the Materials Project or the Crystallography Open Database and relaxing it with the learned potential PET-OMat"}, "ground_state": {"method": "r²SCAN+rVV10", "program": "our DFT code", "energy_above_hull_meV_per_atom": 0, "magnetic_order": "none"}, "run_times": {"this_property": ["Our DFT code, r²SCAN+rVV10 single point with Bader charges (6 atoms, 243 k-points): 13 s on 4 vCPUs (AMD EPYC)."]}}